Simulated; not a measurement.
{"step": "SiH2F2* → SiH2F* + F*", "face": "Mo₃Si(110)", "about": "Part of a network of reactions for the thermal atomic layer deposition of Mo3Si on itself. The slab was cut from the crystal at rev-vdW-DF2's lattice (a = 4.891 Å), and is 6.7 Å thick, with its lowest 44% of atoms held and Si outermost. In rev-vdW-DF2 it had the lowest surface energy of 15 endings of 5 low-index faces that aren't polar, each in its smallest cell, at chemical potentials midway between those of the film's equilibria with its two neighbouring solids. In rev-vdW-DF2's tests of this slab with Cl, CO and an adatom, a finer k-mesh than the energies' moved an energy of adsorption by up to 0.008 eV (0.5%), a wider cell (where the site was the same) by 0.005 eV (0.3%), and more held layers by 0.05 eV (3.1%), where the percentages are of those energies' mean size.", "method": "Plane-wave PAW DFT in our DFT code. rev-vdW-DF2 made the structures and vibrations, from starts that learned potentials proposed, and r²SCAN+rVV10, optB88-vdW and RPBE are single points on those structures. optB88-vdW is close kin to rev-vdW-DF2, so their agreement shows little, and RPBE has no dispersion, so it binds large fragments too weakly. A star marks what is adsorbed. Each fragment is alone in its cell on a clean face, where a film that grows is crowded and rough. Energies are electronic, with no zero-point energy unless they say so. The slab is Mo48Si24, with its lowest 32 atoms held, in a cell of 1.35 nm² by 22.5 Å, with a dipole correction. Its k-mesh is 2×2 shifted for structures and 3×3 shifted for energies, which are extrapolated from a Gaussian smearing of 0.2 eV. Each energy had a search for lower electronic states. rev-vdW-DF2's also tested for a magnet, and the other methods have spin only where it found one. Wavenumbers are with the slab held still, so by the reduced mass the stretch of a bond to one of its atoms is too low, by up to about half where that atom is much the lighter. Reactants and products are each at their lowest found, and apart, from runs that aren't among those timed here. For a metal complex that any cycle doses, a whole silane, H2, O2, O3 and N2O, that is only among the forms in which it lands from the gas. Free molecules and solids were relaxed in rev-vdW-DF2 too, in cells and meshes of their own, and each method has one cutoff for them and the slab. Atoms count as bonded within 1.22 times the sum of their covalent radii plus 0.1 Å, and hollows of different stacking aren't told apart.", "search": "The learned potential PET-MAD began 18 scans and 40 guesses with the bonds half made, and refined the lowest, which it also tried at 24 other places. Another learned potential climbed from 32 copies of the lowest tops. DFT tried 1 of the lowest paths, and a lower one may exist. Moves between sites and conformers are taken to be faster than the step. One calculator jumped between all these structures, which is the likely cause of any warning on its trajectory's energy.", "known_errors": ["Against 15 barriers of small molecules on Ru, Rh, Ir and NiAl, derived from measurements (three are those of functionals that match molecular beams, one of them RPBE), the mean absolute error was 0.41 eV (46% of the mean size) in rev-vdW-DF2, 0.50 (55%) in r²SCAN+rVV10, 0.35 (39%) in optB88-vdW and 0.16 (18%) in RPBE. On average rev-vdW-DF2 put the 7 from the gas 0.56 eV (77%) too low, the 5 splittings on the surface 0.29 eV (31%) too low and the 3 recombinations 0.28 eV (22%) too high. In rev-vdW-DF2, 29 differences between them of over 0.2 eV (0.87 on average) were 58% off, and 86% had the right sign. So rev-vdW-DF2 missed our pass mark (0.2 eV and 25%, with differences under 50% off and 85% right in sign). RPBE met it. Trends between faces are barely tested. No measured case had a halogen, a precursor or a large ligand, or was on Mo or a silicide.", "A random 162 steps were searched again on PET-MAD alone, about three times as hard and from another seed. In rev-vdW-DF2 its top was over 0.1 eV lower (about 14% of a typical barrier) in 24, and that much higher in 11. Only 10 of the lower ones were converged saddles that lead to the products, and those were at most 0.5 eV lower.", "As a test of the program alone, VASP made r²SCAN+rVV10 single points on the same structures for 1099 steps of smaller fragments without spin. Its barriers differed from our DFT code's by a mean 0.004 eV (0.6% of their mean size), and by at most 0.03."], "outcome": "The top is a saddle that was converged on DFT's forces, with a negative curvature along its mode. DFT relaxations from its two sides gave the structures before and after it. Those could stop at 0.05 eV/Å, so either may be a shelf and no true minimum.", "top_above_the_reactants_eV": {"rev-vdW-DF2": 0.68, "r²SCAN+rVV10": 0.73, "optB88-vdW": 0.72, "RPBE": 0.73, "range": "0.05 eV, 7% of their mean size (0.05 eV without RPBE)"}, "top_above_the_free_molecule_eV": {"rev-vdW-DF2": -0.78, "r²SCAN+rVV10": -0.92, "optB88-vdW": -0.62, "RPBE": -0.14, "range": "0.78 eV, 127% of their mean size (0.30 eV without RPBE)", "signs": "agree"}, "reaction_energy_eV": {"rev-vdW-DF2": 0.49, "r²SCAN+rVV10": 0.68, "optB88-vdW": 0.43, "RPBE": 0.41, "range": "0.27 eV, 54% of their mean size (0.25 eV without RPBE)", "signs": "agree"}, "rates": {"about": "By transition-state theory, at kT/h over the highest in free energy of the top and the two sides, with no tunnelling, diffusion or count of equivalent paths. Where two fragments meet, a constant is per site, and is to be multiplied by both coverages. The adsorbate's atoms vibrate harmonically on a rigid slab, with imaginary modes and those under 50 cm⁻¹ raised to that, which understates the entropy of what is loosely bound.", "°C": [200, 300, 400], "forward": {"rev-vdW-DF2_zero_point_change_to_the_top_eV": -0.04, "rev-vdW-DF2_prefactor_over_the_top_at_300_°C_per_s": "3.5e+12", "log10_rate_constant_per_s": {"rev-vdW-DF2": [5.7, 6.9, 7.8], "r²SCAN+rVV10": [5.2, 6.5, 7.5], "optB88-vdW": [5.3, 6.6, 7.5], "RPBE": [5.2, 6.5, 7.5], "range": [0.5, 0.4, 0.3], "range_without_RPBE": [0.5, 0.4, 0.3]}}, "backward": {"rev-vdW-DF2_zero_point_change_to_the_top_eV": -0.02, "rev-vdW-DF2_prefactor_over_the_top_at_300_°C_per_s": "1.1e+12", "log10_rate_constant_per_s": {"rev-vdW-DF2": [10.2, 10.5, 10.8], "r²SCAN+rVV10": [11.7, 11.8, 11.8], "optB88-vdW": [9.1, 9.6, 10.0], "RPBE": [8.9, 9.4, 9.8], "range": [2.8, 2.4, 2.0], "range_without_RPBE": [2.6, 2.2, 1.8]}}, "from_the_gas": {"about": "Of an ideal gas that is trapped at every collision, and then either leaves or takes this step, on 15 sites a nm².", "collisions_per_site_and_s_at_10_Pa": [9800.0, 8900.0, 8200.0], "log10_chance_per_collision": {"rev-vdW-DF2": [0.0, 0.0, 0.0], "r²SCAN+rVV10": [0.0, 0.0, 0.0], "optB88-vdW": [0.0, -0.1, -0.2], "RPBE": [-3.1, -3.3, -3.5], "range": [3.1, 3.3, 3.5], "range_without_RPBE": [0.0, 0.1, 0.2]}}}, "in_rev-vdW-DF2": {"apart": {"SiH2F2*": "Si to 2 Mo and 2 Si; H to 1 Mo (×2)", "F*": "F to 1 Si", "SiH2F*": "Si to 2 Mo and 2 Si; H to 1 Mo"}, "along_the_path": {"before": {"eV_against_the_top_on_the_structures_mesh": -0.67, "parting_Si2–F5_Å": 1.62, "bonded": "Si to 2 Mo and 2 Si; H to 1 Mo (×2)"}, "top": {"eV_against_the_top_on_the_structures_mesh": 0.0, "parting_Si2–F5_Å": 2.2, "bonded": "Si to 2 Mo and 2 Si; H to 1 Mo (×2); F to 1 Si"}, "after": {"eV_against_the_top_on_the_structures_mesh": -0.11, "parting_Si2–F5_Å": 2.9, "bonded": "Si to 2 Mo and 2 Si; H to 1 Mo (×2); F to 1 Si"}}, "at_the_top": {"bonds_to_the_slab_Å": {"Si2–Mo(s)": [2.46, 2.49], "Si2–Si(s)": [2.49, 2.67], "H3–Mo(s)": [1.82], "H4–Mo(s)": [1.82], "F5–Si(s)": [1.76]}, "own_bonds_Å": {"F1–Si2": 1.6, "Si2–H3": 1.71, "Si2–H4": 1.7, "Si2–F5": 2.2}, "bader_charge_e": -0.98, "bader_charges_e": {"F1": -0.84, "Si2": 1.72, "H3": -0.49, "H4": -0.49, "F5": -0.88}, "work_function_eV": {"clean": 4.7, "with_it": 4.94}, "d_band_centre_of_the_bonded_atoms_when_clean_eV": -0.28, "largest_move_of_a_slab_atom_Å": 0.14, "wavenumbers_cm-1": "160i 119 125 160 207 279 296 464 568 594 888 1094 1105 1557 1570", "structure_Å": "F1 0.00 0.00 3.01; Si2 0.27 0.06 1.44; H3 -0.07 1.73 1.33; H4 0.98 -1.49 1.37; F5 2.32 0.77 1.80; Mo(s) 0.83 -1.43 -0.45; Mo(s) 0.00 1.62 -0.49; Si(s) -1.65 -0.60 0.00; Si(s) 2.44 0.74 0.05"}}, "run_times": ["a search for a fragment's poses with the learned potential PET-MAD (77 atoms): 924 s on 16 vCPUs (AMD EPYC).", "a search for a step's saddles with the learned potential PET-MAD (77 atoms): 419 s on 16 vCPUs (AMD EPYC).", "rev-vdW-DF2 search for a saddle and its ends in our DFT code, with the learned potential PET-MAD choosing the steps (77 atoms): 379 s on 16 vCPUs (AMD EPYC).", "rev-vdW-DF2 relaxation of a slab in our DFT code (72 atoms): 31 s on 16 vCPUs (AMD EPYC).", "rev-vdW-DF2 single point on a slab in our DFT code, with a search for lower electronic states, 3 runs (72 to 77 atoms): 19 to 345 s each on 16 vCPUs (AMD EPYC).", "r²SCAN+rVV10 single point on a slab in our DFT code, with a search for lower electronic states, 2 runs (72 to 77 atoms): 95 to 207 s each on 16 vCPUs (AMD EPYC).", "optB88-vdW single point on a slab in our DFT code, with a search for lower electronic states, 2 runs (72 to 77 atoms): 30 to 62 s each on 16 vCPUs (AMD EPYC).", "RPBE single point on a slab in our DFT code, with a search for lower electronic states, 2 runs (72 to 77 atoms): 39 to 46 s each on 16 vCPUs (AMD EPYC).", "searches for saddles and their ends with a learned potential, and not DFT (77 atoms): 13 s on one shared H100.", "rev-vdW-DF2 force constants of an adsorbate by finite differences in our DFT code (77 atoms): 447 s on 16 vCPUs (AMD EPYC)."]}